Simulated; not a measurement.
{"formula": "GaS", "space_group": "P6_3/mmc", "property": "the band gap in LAK, TASK, mTASK or HLE17, semilocal stand-ins for a hybrid", "method": {"name": "a meta-GGA made for gaps, starting from the crystal as relaxed in r²SCAN+rVV10", "program": "VASP 6.6.1", "settings": {"functional": "TASK"}, "run_in": "TASK", "in_general": "Each meta-GGA is self-consistent on the ground state's structure and magnetic order, without spin–orbit coupling. In our tests against measured gaps, mean errors for s–p semiconductors and wide-gap insulators were: TASK +0.1 and −0.5 eV, mTASK +0.4 and +0.5, LAK −0.2 and −2.4, HLE17 −0.3 and −1.7, and r²SCAN −0.6 and −2.5. All were low for oxides with empty d shells, and TASK averaged −0.7 in oxides and fluorides. VASP gives the levels, and our own scripts find the band edges. Any check in GPAW calls Libxc through a wrapper of our own for LAK and HLE17, and makes some of its PAW files afresh."}, "structure": {"cell": {"a": 3.579, "c": 15.565}, "sites": [["Ga", "4f", "1/3", "2/3", 0.1717], ["S", "4f", "1/3", "2/3", 0.6029]], "relaxed_in": "r²SCAN+rVV10", "starting_structure": "a measured one from the Crystallography Open Database"}, "values": {"band_gap_in_TASK_in_eV": 2.56, "excess_of_the_least_direct_gap_over_the_band_gap_in_TASK_in_eV": 0.59}, "notes_on_the_results": {"notes": ["Band gap in TASK, by VASP, on the structure that r²SCAN+rVV10 gave: 2.56 eV, indirect, from Γ to M. The least direct gap is 3.15 eV, at Γ.", "Band gap in r²SCAN+rVV10 itself, by our DFT code in the ground state: 1.86 eV, indirect, from Γ to M."]}, "run_times": {"this_calculation": ["VASP, TASK ground state and band-edge search (8 atoms, 98 k-points): 1.8 min on 16 vCPUs (AMD EPYC)."]}}